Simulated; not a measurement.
{"formula": "Zr6MnFe", "space_group": "Amm2", "property": "electric field gradients and quadrupole couplings", "method": {"name": "r²SCAN", "program": "dft", "known_error": "In our tests on 74 crystals, none a known magnet or with a U, 83 quadrupole couplings lay typically 10% from the measured ones, but small ones can be far off, and in four salts with nearly degenerate d orbitals Fe's Mössbauer splittings were mostly 1.6 to 3 times too large."}, "notes": ["The gradients are for atoms at rest. Vzz is the tensor's principal value of largest size. A coupling is the size of eQVzz/h, for the isotope's tabulated quadrupole moment Q (Stone, IAEA, INDC(NDS)-0833, 2021). A site's number counts its element's sites in the structure's order.", "The gradients are those of the magnetic state, whose order, uneven filling of the orbitals or slight distortion can give a site a gradient or an asymmetry that the structure's symmetry forbids. Where it makes a site's atoms differ, the largest is given. An NQR line leaves out the hyperfine field of that order, which would split it.", "The remaining notes are on the crystal's structure and ground state.", "r²SCAN puts the magnetic metals Cr, Fe and Co too low in energy beside many of their compounds, so one that has been made can seem unstable, most of all where that element is among its competing phases.", "r²SCAN can give a metal moments that are too large, or that the real one lacks, and can choose the wrong order."], "caution": "Some of these results are doubtful; see the notes after them.", "values": {"sites": {"Zr1": {"Vzz_1e21_V_per_m2": -2.5, "asymmetry": 0.8, "isotope": "91Zr", "quadrupole_coupling_size_MHz": 10.6, "highest_NQR_line_MHz": 2.91}, "Zr2": {"Vzz_1e21_V_per_m2": 5.29, "asymmetry": 0.01, "isotope": "91Zr", "quadrupole_coupling_size_MHz": 22.5, "highest_NQR_line_MHz": 6.75}, "Zr3": {"Vzz_1e21_V_per_m2": -2.65, "asymmetry": 0.79, "isotope": "91Zr", "quadrupole_coupling_size_MHz": 11.3, "highest_NQR_line_MHz": 3.09}, "Zr4": {"Vzz_1e21_V_per_m2": -3.59, "asymmetry": 0.04, "isotope": "91Zr", "quadrupole_coupling_size_MHz": 15.3, "highest_NQR_line_MHz": 4.58}, "Mn": {"Vzz_1e21_V_per_m2": 5.24, "asymmetry": 0.23, "Vzz_axis": "along b", "isotope": "55Mn", "quadrupole_coupling_size_MHz": 41.9, "highest_NQR_line_MHz": 12.4}, "Fe": {"Vzz_1e21_V_per_m2": 4.37, "asymmetry": 0.06}}}, "structure": {"cell": {"a": 9.088, "b": 3.274, "c": 11.122}, "sites": [["Zr", "2a", 0, 0, 0], ["Zr", "2b", 0.5, 0, 0.1209], ["Zr", "4c", 0.2088, 0, 0.6853], ["Zr", "4c", 0.3079, 0, 0.4139], ["Mn", "2a", 0, 0, 0.2923], ["Fe", "2b", 0.5, 0, 0.8175]], "relaxed_in": "r²SCAN", "starting_structure": "a calculated one from the Open Quantum Materials Database"}, "ground_state": {"method": "r²SCAN", "program": "dft", "energy_above_hull_meV_per_atom": 89, "magnetic_order": "ferromagnetic", "kind_of_order_is_decided_in_this_method": false}, "notes_on_the_results": {"notes": ["By Löwdin's projections, Mn's d orbitals hold 5.63 electrons, and dxy + dx²−y² − (dxz + dyz)/2 − dz² is +0.08, with z along the axis of Vzz. These counts move charge from anions to cations, so they compare only between sites with like neighbours, and to about 0.03 electron. A positive imbalance makes Vzz more positive, but uneven p orbitals, which aren't counted, often outweigh it.", "At Zr1, Zr2, Zr3, Zr4 and Fe, a coarser mesh of k-points may change the gradient by up to a quarter, or by 0.04 × 10²¹ V/m² where it is small.", "Where the asymmetry is near 1, Vzz's sign and axis say little.", "The remaining notes are on the crystal's structure and ground state.", "The magnetic order is undecided, since the lowest states are too close to rank with confidence."]}, "run_times": {"this_property": ["r²SCAN single point with electric field gradients, 2 runs (8 atoms, spin-polarised): 1.8 min (1,176 k-points) and 2.9 min (2,520 k-points) on 16 vCPUs (AMD EPYC).", "r²SCAN single point (8 atoms, 640 k-points, spin-polarised): 69 s on 16 vCPUs (AMD EPYC).", "Together these used 93 vCPU-minutes."]}}